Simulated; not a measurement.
{"material": "amorphous SiO₂/largely crystalline HfO₂ with an oxide layer of 75% Sc and 25% Ti", "family": "dipole layers between amorphous silica and largely crystalline hafnia", "design": {"dopant": "Ti", "codopant": "Sc", "share": 75}, "added_cations_1e14_per_cm2": {"Sc": 5.44, "Ti": 1.81}, "method": "Learned potentials made this structure. NEP89 quenched the two films, and PET-MAD relaxed them, and then, with every mass set to 25 u, melted the middle of the stack at 5000 K, held it at 3200 K for 4.5 ps, cooled it to 1400 K in 9 ps and then to 100 K, and relaxed it. r²SCAN at 500 eV (PAW, Γ point, dipole correction) then relaxed it for up to 12 steps, towards 0.12 eV/Å. Atoms tagged 0 stayed where the potentials put them, and those tagged 2 moved as one body. The undoped stacks' and crystalline oxides' values were calculated beforehand in the DFT code, with the same PAW files. A threshold shift is the vacuum step of a blank, which is the same stack with a layer of HfO₂, less this stack's.", "check_against_measurements": "This method missed its check: for six elements, differences between mean shifts were 0.32 V off, where 0.25 was allowed and predicting no change gives 0.44. That supports a large change's direction, and not its size. The other quantities are unchecked. Measured with Sc alone, in other stacks: −0.05 V for a whole film of its oxide, with fixed charge taken out (Adachi et al., ECS Transactions 11(4), 157, 2007). Measured with Ti alone, in other stacks: about +0.25 V for 1 nm of its oxide (Maeng et al., Applied Physics Letters 96, 082905, 2010).", "limits": "There is no silicon channel, gate metal or fixed charge, and the layer was put at the interface by hand. The potentials have no explicit long-range electrostatics. PET-MAD's energies favour large dipoles more than r²SCAN's do, so it probably exaggerates differences between layers. The slab's free faces can set its gap. The melt's height is fixed by an assumed volume for each oxide, which the added thickness mostly repeats.", "note": "This is one small glass. Its step scatters from glass to glass by 0.6 to 1.2 V, depending on the layer, so only the mean of many is a prediction. A state's shares are as the DFT code divides it among the atoms, and another division would give other shares.", "zero_of_the_shifts": "The blank only adds HfO₂ to HfO₂, which should shift nothing, yet its vacuum step lies 0.26 ± 0.05 V from that of the stack with no layer, for an unknown cause. So the zero of these shifts is unsure by about that much, and those from the blank were mostly more negative than the measured ones. This layer's mean shift is negative from the blank and positive from the stack with no layer, so the calculation doesn't show which way it moves a threshold.", "threshold_shift_of_all_cells_V": {"mean": -0.134, "standard_error": 0.06, "cells": 128, "mean_from_the_stack_with_no_layer": 0.131}, "r2SCAN": {"vacuum_step_hafnia_less_silica_eV": -0.717, "slab_gap_eV": 3.742, "highest_filled_state_shares": {"O": 0.96, "Si": 0.0, "Hf": 0.04, "Sc": 0.0, "Ti": 0.0}, "lowest_empty_state_shares": {"O": 0.19, "Si": 0.0, "Hf": 0.03, "Sc": 0.1, "Ti": 0.69}, "threshold_shift_V": -1.207, "largest_force_left_eV_per_angstrom": 0.109, "dopants": {"Sc": {"effective_coordination_number": 4.86, "oxygen_bond_angstrom": 2.068, "share_of_its_oxygens_on_Si": 0.17, "share_of_its_oxygens_on_Hf": 0.79}, "Ti": {"effective_coordination_number": 3.94, "oxygen_bond_angstrom": 1.843, "share_of_its_oxygens_on_Si": 0.11, "share_of_its_oxygens_on_Hf": 0.56}}, "Si_O_Si_bridges": 44, "oxygens_on_one_Si": 8, "O_O_bonds": 0}, "structure_from_the_learned_potentials": {"cell_angstrom": [10.5, 10.5, 29.0], "elements": "O O O O O Si O Si O O O O Si O Si O Si O Si O O O O Si O Si Si Si O Si O O O Si O Si Si O Si Si O O Si O O Si O Si O O O O O O O Si Si O O O O Si O O O O O O Si O O Si O O O O Hf O Hf Hf Hf Hf O O O O O O O Hf O O O O O O Hf O Hf Hf O O O O O O Hf O O O O Hf O Hf O O O Hf O Hf O O O O Hf O O O O O Hf Hf Hf O O Hf Hf O O Hf O Hf Hf Hf O O O Sc O Sc O Ti O O O Sc Sc O Ti Sc O O O Sc O", "tags": "111010001010100110011111111010010001111111010010001100111010000001000010112111222221212221211121221211112122112121212222221122122212111112112112111111111111111111111", "positions_angstrom": [[4.162, 1.719, 10.562], [2.608, 7.739, 10.021], [5.67, 5.818, 11.59], [7.817, 4.798, 8.101], [9.164, 3.367, 16.094], [1.522, 1.25, 6.35], [5.402, 3.393, 7.844], [4.64, 0.647, 6.482], [7.14, 3.164, 17.621], [2.52, 8.545, 5.53], [4.073, 4.643, 9.873], [1.077, 5.396, 6.831], [4.496, 0.442, 9.606], [9.558, 6.74, 8.062], [8.636, 4.002, 6.945], [9.482, 0.914, 9.339], [2.982, 7.67, 11.61], [3.071, 0.876, 6.236], [10.462, 2.067, 8.704], [6.945, 8.116, 11.885], [1.782, 8.401, 12.417], [7.533, 6.706, 9.842], [4.313, 8.358, 12.175], [9.666, 5.402, 11.658], [9.925, 1.475, 11.915], [0.202, 8.345, 12.131], [6.562, 9.692, 11.653], [1.106, 8.886, 6.248], [10.402, 4.089, 12.284], [4.436, 5.568, 5.849], [0.708, 10.421, 5.788], [0.56, 2.85, 9.975], [4.964, 9.688, 5.848], [10.241, 6.297, 6.643], [1.336, 2.779, 5.745], [9.307, 6.654, 18.768], [4.251, 5.066, 11.418], [7.966, 0.05, 11.363], [3.598, 2.223, 12.035], [9.47, 0.286, 10.82], [3.07, 6.063, 11.878], [9.518, 5.025, 10.091], [2.011, 4.146, 6.377], [10.307, 9.417, 10.951], [1.316, 8.785, 7.874], [4.153, 4.334, 8.329], [1.961, 2.364, 12.061], [5.995, 3.208, 6.32], [0.04, 7.7, 5.865], [4.352, 5.691, 7.47], [10.459, 6.799, 11.713], [9.919, 8.735, 13.471], [7.597, 3.036, 6.214], [9.241, 5.176, 5.976], [3.064, 10.187, 9.464], [0.496, 2.734, 11.581], [7.057, 6.579, 11.388], [9.753, 3.099, 7.686], [7.809, 0.589, 17.974], [5.626, 4.54, 5.455], [3.855, 8.33, 7.769], [4.02, 8.399, 6.14], [4.667, 7.1, 5.403], [5.421, 1.825, 5.716], [1.115, 1.322, 7.896], [5.635, 10.048, 10.377], [2.792, 3.655, 7.73], [5.012, 0.698, 8.066], [2.661, 8.774, 8.792], [3.067, 4.83, 5.335], [4.19, 3.723, 12.282], [8.626, 5.834, 9.031], [7.025, 8.609, 17.784], [5.898, 0.882, 16.216], [2.225, 2.065, 23.663], [8.607, 0.536, 15.15], [3.978, 4.337, 19.454], [5.783, 5.653, 19.967], [7.475, 8.462, 23.236], [2.224, 5.876, 22.141], [0.475, 8.464, 23.239], [0.475, 3.212, 23.238], [7.475, 6.989, 21.848], [0.302, 0.744, 18.086], [0.474, 9.714, 21.654], [7.86, 6.153, 18.081], [0.476, 1.741, 21.849], [5.726, 7.318, 23.662], [0.475, 4.464, 21.656], [7.356, 9.977, 16.241], [9.223, 9.756, 23.61], [6.798, 8.28, 15.094], [4.253, 8.341, 17.782], [9.253, 5.69, 20.084], [9.224, 2.065, 23.662], [9.45, 8.213, 19.178], [3.976, 8.462, 23.24], [7.474, 1.74, 21.848], [2.845, 9.4, 16.713], [5.724, 5.876, 22.14], [4.112, 9.618, 15.14], [2.158, 0.437, 20.037], [1.993, 8.917, 18.607], [5.712, 3.145, 19.745], [2.224, 7.316, 23.665], [5.697, 8.389, 19.962], [5.724, 0.627, 22.138], [9.225, 7.316, 23.664], [4.452, 5.525, 17.772], [9.769, 6.297, 15.25], [3.973, 4.462, 21.657], [0.413, 9.796, 19.507], [7.474, 9.713, 21.653], [4.064, 5.016, 15.876], [3.973, 9.712, 21.655], [9.144, 8.603, 16.295], [2.222, 9.757, 23.613], [2.224, 0.627, 22.139], [0.475, 6.99, 21.849], [9.225, 0.628, 22.137], [5.724, 2.066, 23.663], [5.724, 4.508, 23.615], [9.165, 3.256, 19.364], [3.916, 0.394, 18.167], [7.474, 3.212, 23.239], [3.975, 1.74, 21.85], [0.03, 5.875, 17.99], [3.974, 6.989, 21.852], [7.472, 4.463, 21.656], [2.222, 4.507, 23.616], [7.323, 4.275, 19.46], [9.225, 5.877, 22.14], [7.425, 9.676, 19.519], [2.474, 0.916, 16.259], [5.795, 0.397, 19.895], [5.06, 8.328, 14.063], [3.985, 9.477, 19.539], [9.224, 4.506, 23.612], [9.149, 0.211, 20.101], [9.258, 2.155, 17.703], [5.725, 9.758, 23.612], [0.66, 4.408, 19.533], [2.239, 1.731, 18.253], [3.975, 3.212, 23.24], [6.305, 10.237, 13.148], [7.37, 2.805, 13.953], [2.164, 4.711, 15.689], [5.633, 1.727, 18.208], [6.847, 5.249, 15.534], [0.286, 4.686, 16.22], [3.988, 1.312, 13.258], [10.371, 8.054, 15.154], [5.055, 3.316, 15.408], [8.176, 5.737, 12.231], [1.517, 8.319, 15.744], [4.194, 1.334, 15.184], [5.705, 7.14, 18.446], [2.227, 3.125, 19.781], [7.022, 3.493, 15.585], [7.901, 6.844, 16.02], [3.895, 2.939, 17.89], [0.73, 3.269, 17.738], [4.402, 6.64, 14.779], [7.999, 1.088, 13.447], [2.253, 5.62, 19.965]]}, "structure_after_r2SCAN": {"cell_angstrom": [10.5, 10.5, 29.0], "elements": "O O O O O Si O Si O O O O Si O Si O Si O Si O O O O Si O Si Si Si O Si O O O Si O Si Si O Si Si O O Si O O Si O Si O O O O O O O Si Si O O O O Si O O O O O O Si O O Si O O O O Hf O Hf Hf Hf Hf O O O O O O O Hf O O O O O O Hf O Hf Hf O O O O O O Hf O O O O Hf O Hf O O O Hf O Hf O O O O Hf O O O O O Hf Hf Hf O O Hf Hf O O Hf O Hf Hf Hf O O O Sc O Sc O Ti O O O Sc Sc O Ti Sc O O O Sc O", "tags": "111010001010100110011111111010010001111111010010001100111010000001000010112111222221212221211121221211112122112121212222221122122212111112112112111111111111111111111", "positions_angstrom": [[4.152, 1.727, 10.564], [2.607, 7.735, 10.014], [5.686, 5.832, 11.575], [7.817, 4.798, 8.101], [9.046, 3.388, 16.097], [1.522, 1.25, 6.35], [5.402, 3.393, 7.844], [4.64, 0.647, 6.482], [7.042, 3.115, 17.62], [2.52, 8.545, 5.53], [4.081, 4.64, 9.872], [1.077, 5.396, 6.831], [4.488, 0.453, 9.606], [9.558, 6.74, 8.062], [8.636, 4.002, 6.945], [9.482, 0.924, 9.35], [2.983, 7.664, 11.602], [3.071, 0.876, 6.236], [10.462, 2.067, 8.704], [6.956, 8.148, 11.85], [1.79, 8.41, 12.407], [7.538, 6.713, 9.831], [4.316, 8.362, 12.144], [9.671, 5.425, 11.649], [9.95, 1.495, 11.912], [0.207, 8.35, 12.132], [6.554, 9.717, 11.646], [1.106, 8.886, 6.248], [10.4, 4.11, 12.277], [4.436, 5.568, 5.849], [0.708, 10.421, 5.788], [0.565, 2.862, 9.966], [4.964, 9.688, 5.848], [10.241, 6.297, 6.643], [1.336, 2.779, 5.745], [9.208, 6.594, 18.773], [4.272, 5.07, 11.415], [7.961, 0.082, 11.372], [3.605, 2.238, 12.042], [9.471, 0.306, 10.839], [3.08, 6.057, 11.87], [9.503, 5.018, 10.092], [2.011, 4.146, 6.377], [10.304, 9.434, 10.962], [1.316, 8.785, 7.874], [4.153, 4.334, 8.329], [1.975, 2.433, 12.059], [5.995, 3.208, 6.32], [0.04, 7.7, 5.865], [4.352, 5.691, 7.47], [10.485, 6.81, 11.67], [9.894, 8.701, 13.462], [7.597, 3.036, 6.214], [9.241, 5.176, 5.976], [3.06, 10.191, 9.455], [0.503, 2.76, 11.575], [7.066, 6.608, 11.379], [9.753, 3.099, 7.686], [7.73, 0.529, 17.964], [5.626, 4.54, 5.455], [3.855, 8.33, 7.769], [4.02, 8.399, 6.14], [4.667, 7.1, 5.403], [5.421, 1.825, 5.716], [1.115, 1.322, 7.896], [5.637, 10.07, 10.364], [2.792, 3.655, 7.73], [5.012, 0.698, 8.066], [2.661, 8.774, 8.792], [3.067, 4.83, 5.335], [4.241, 3.723, 12.274], [8.626, 5.834, 9.031], [6.917, 8.541, 17.73], [5.822, 0.87, 16.197], [2.118, 1.998, 23.654], [8.52, 0.563, 15.136], [3.863, 4.279, 19.444], [5.675, 5.593, 19.954], [7.368, 8.396, 23.227], [2.116, 5.809, 22.132], [0.367, 8.397, 23.23], [0.368, 3.145, 23.23], [7.368, 6.922, 21.839], [0.179, 0.728, 18.106], [0.367, 9.647, 21.645], [7.766, 6.105, 18.091], [0.368, 1.674, 21.84], [5.618, 7.25, 23.654], [0.368, 4.397, 21.647], [7.291, 9.978, 16.229], [9.115, 9.69, 23.601], [6.73, 8.288, 15.059], [4.128, 8.288, 17.803], [9.157, 5.63, 20.08], [9.116, 1.998, 23.653], [9.329, 8.157, 19.18], [3.868, 8.395, 23.231], [7.366, 1.673, 21.839], [2.732, 9.336, 16.703], [5.616, 5.809, 22.132], [4.039, 9.616, 15.148], [2.067, 0.369, 20.02], [1.834, 8.897, 18.532], [5.609, 3.084, 19.742], [2.117, 7.249, 23.656], [5.61, 8.332, 19.952], [5.616, 0.56, 22.129], [9.117, 7.248, 23.655], [4.324, 5.475, 17.764], [9.636, 6.278, 15.273], [3.865, 4.395, 21.648], [0.302, 9.757, 19.505], [7.367, 9.646, 21.644], [3.978, 5.026, 15.852], [3.865, 9.645, 21.646], [9.074, 8.617, 16.285], [2.115, 9.69, 23.604], [2.116, 0.56, 22.13], [0.367, 6.923, 21.84], [9.117, 0.561, 22.128], [5.617, 2.0, 23.654], [5.616, 4.441, 23.606], [9.061, 3.206, 19.36], [3.815, 0.34, 18.124], [7.367, 3.145, 23.23], [3.867, 1.673, 21.841], [-0.065, 5.84, 17.989], [3.867, 6.922, 21.843], [7.365, 4.396, 21.646], [2.114, 4.44, 23.607], [7.217, 4.22, 19.472], [9.117, 5.81, 22.131], [7.33, 9.608, 19.499], [2.336, 0.849, 16.255], [5.682, 0.328, 19.864], [4.995, 8.346, 14.065], [3.909, 9.45, 19.523], [9.116, 4.439, 23.603], [9.035, 0.145, 20.094], [9.154, 2.138, 17.683], [5.618, 9.691, 23.603], [0.556, 4.353, 19.527], [2.12, 1.672, 18.243], [3.867, 3.145, 23.231], [6.263, 10.261, 13.131], [7.276, 2.861, 13.972], [2.08, 4.704, 15.679], [5.514, 1.681, 18.207], [6.674, 5.278, 15.622], [0.187, 4.667, 16.218], [3.951, 1.314, 13.267], [10.285, 8.008, 15.155], [4.943, 3.299, 15.436], [8.191, 5.782, 12.232], [1.456, 8.215, 15.7], [4.088, 1.311, 15.216], [5.587, 7.08, 18.441], [2.106, 3.062, 19.775], [6.903, 3.515, 15.618], [7.785, 6.869, 16.058], [3.787, 2.873, 17.9], [0.617, 3.233, 17.717], [4.301, 6.673, 14.767], [7.909, 1.148, 13.454], [2.147, 5.56, 19.949]]}, "run_times": ["melt and quench of 2 cells with the learned potential PET-MAD, 64 runs (165 atoms): 2,443 to 5,454 s each on 4 vCPUs (AMD EPYC, Intel Xeon).", "r²SCAN relaxation, 128 runs (165 atoms): 82 to 1,142 s each on 16 vCPUs (AMD EPYC, Intel Xeon).", "HSE06 single point, 4 runs (165 atoms): 401 to 666 s each on 16 vCPUs (AMD EPYC)."]}